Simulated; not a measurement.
{"formula": "CaPuO2I", "space_group": "P2_1/m", "property": "relaxed structure and formation energy", "method": {"name": "r²SCAN+U (U = 1 eV on Pu)", "program": "dft", "known_error": "On 18 oxides and halides of Np and Pu in our tests, each left out of the fit of its elements' energies, it missed measured formation enthalpies by 0.04 eV per atom on average, but, partly against estimated enthalpies, it put some halides 0.05 to 0.27 too low."}, "notes": ["A learned potential took the relaxation's first steps, and DFT finished it. No distortion of lower symmetry was looked for, except any that an order of spins or orbitals brings, so the crystal may be unstable against one.", "The values with spin–orbit coupling rest on a further run, with no atom moved and the spins started along c. All the others leave it out.", "The hull is built from a list of measured and predicted phases of these elements, in the same method. Most of those were relaxed by a learned potential and then loosely by DFT, which in a few left the potential's cell as it was.", "The energies of the metals with a U, and of O₂, F₂ and Cl₂, each have a shift that is fitted to measured formation enthalpies.", "The density takes Pu's mass number as 244.", "A label such as O1 counts that element's sites, in the structure's order.", "Our list of phases has no other structure of this formula, so none was compared.", "The moments on plutonium are the spins alone, without the orbital moment, which opposes the spin and is usually as large or larger. The real moments on plutonium, and their order, may be quite different, or they may vanish. With five 5f electrons plutonium's real moment is about 1 μB at most, and with six it is zero, so a larger spin here doesn't mean a larger real moment.", "Plutonium has no stable isotope, so this crystal is radioactive.", "Its gap is called direct or indirect in the zone of the magnetic cell, which is twice as large as the crystal's primitive cell and folds its bands.", "The formation energy isn't corrected for spin–orbit coupling.", "In our tests on NpO₂ and PuO₂, the gap in r²SCAN+U was 0.9 to 1.4 eV too narrow (against the measured gaps in McCleskey et al., J. Appl. Phys. 113, 013515, 2013).", "With spin–orbit coupling a gap in r²SCAN+U is usually too narrow, so it needn't be nearer the real one than the gap without.", "r²SCAN+U can choose the wrong magnetic order, or give one to a crystal that really has none."], "caution": "Some of these results are doubtful; see the notes after them.", "values": {"formation_energy_eV_per_atom": -2.974, "energy_above_hull_meV_per_atom": 9, "band_gap_eV": 1.65, "gap_is_direct": false, "least_direct_gap_eV": 1.73, "density_g_per_cm3": 6.32, "volume_Å3_per_atom": 23.28, "magnetic_order": "antiferromagnetic", "kind_of_order_is_decided_in_this_method": true, "net_moment_μB_per_formula_unit": 0.0, "band_gap_with_spin_orbit_eV": 1.45, "dimensions_of_bonding": 3, "is_polar": false, "nearest_neighbours_Å": {"Pu–O": 2.18, "Ca–O": 2.28, "Ca–I": 3.32}, "neighbours": {"Ca": "4 O (1 at 2.28, 2 at 2.29 and 1 at 2.36 Å), 3 I (1 at 3.32 and 2 at 3.74 Å), 2 Ca at 3.41 Å and 2 Pu at 3.51 Å [1 more I at 4.12 Å]", "Pu": "4 O (1 at 2.18, 2 at 2.31 and 1 at 2.32 Å), 3 I (1 at 3.39 and 2 at 3.56 Å) and 2 Ca at 3.51 Å", "O1": "3 Pu (2 at 2.31 and 1 at 2.32 Å) and 1 Ca at 2.36 Å", "O2": "1 Pu at 2.18 Å and 3 Ca (1 at 2.28 and 2 at 2.29 Å)", "I": "3 Ca (1 at 3.32 and 2 at 3.74 Å) and 3 Pu (1 at 3.39 and 2 at 3.56 Å)"}, "shortest_distances_of_other_pairs_Å": {"Pu–Pu": 3.66}, "lowest_mixture_of_other_formulas": [{"formula": "PuOI", "space_group": "P4/nmm", "share_of_atoms": 0.6, "formation_energy_eV_per_atom": -2.777, "structure_is_from": "the Materials Project"}, {"formula": "CaO", "space_group": "Fm-3m", "share_of_atoms": 0.4, "formation_energy_eV_per_atom": -3.293, "structure_is_from": "the Materials Project"}], "energy_above_that_mixture_meV_per_atom": 9}, "structure": {"cell": {"a": 7.1, "b": 4.243, "c": 7.977, "beta": 104.36}, "sites": [["Ca", "2e", 0.1318, 0.25, 0.4067], ["Pu", "2e", 0.1564, 0.25, 0.9052], ["O", "2e", 0.9736, 0.25, 0.1088], ["O", "2e", 0.9922, 0.25, 0.6352], ["I", "2e", 0.5327, 0.25, 0.263]], "relaxed_in": "r²SCAN+U (U = 1 eV on Pu)", "before_relaxation": {"source": "a calculated one from the Open Quantum Materials Database", "space_group": "P2_1/m", "cell": {"a": 7.063, "b": 4.256, "c": 7.961, "beta": 104.63}, "sites": [["Ca", "2e", 0.1339, 0.25, 0.4089], ["Pu", "2e", 0.1581, 0.25, 0.9056], ["O", "2e", 0.9742, 0.25, 0.1092], ["O", "2e", 0.9879, 0.25, 0.6322], ["I", "2e", 0.5358, 0.25, 0.2646]]}}, "notes_on_the_results": {"notes": ["Through its 4 O and 3 I, Ca shares a face with 1 Pu, edges with 6 Ca and 3 Pu, and corners with 6 Pu. Through its 4 O and 3 I, Pu shares a face with 1 Ca, edges with 3 Ca and 6 Pu, and corners with 6 Ca.", "The formation energy is relative to fcc Ca, Pu's fitted energy, O₂'s fitted energy and solid I₂.", "An order of the f orbitals shifts atoms by up to 0.03 Å, which is averaged out in the structure that is given. Before that averaging, Pu has 4 O at 2.18 to 2.33 Å.", "Occupations of the f shells' natural orbitals, out of 1 for each spin, with U = 1 eV on Pu: Pu, majority 0.99 × 2, 0.98 × 3, 0.08, 0.07 and minority 0.05, 0.04 × 2, 0.03, 0.02, 0.01 × 2. These 5f orbitals are found without spin–orbit coupling, which would mix them, so the real states are combinations of them.", "The electrons with a U may settle in several states, and this is the lowest that a search found in this cell. The orbitals with a U have less symmetry than the starting structure, and the atoms were free to follow."]}, "run_times": {"relaxation_and_ground_state": ["The learned potential PET-OMat, first guess at the structure, which DFT may not use (10 atoms): 11 s on 4 vCPUs (Intel Xeon).", "r²SCAN+U single point, 17 runs (spin-polarised): from 50 s (10 atoms, 32 k-points, light settings) to 2.3 min (10 atoms, 48 k-points) on 4 vCPUs, summing to 24 min.", "r²SCAN+U single point, 2 runs (20 atoms, spin-polarised, light settings): 17 s (16 k-points) and 23 s (18 k-points) on 16 vCPUs (AMD EPYC).", "r²SCAN+U search for the lowest filling of the orbitals, 3 runs (spin-polarised, light settings): from 84 s to 2.2 min (both of those: 10 atoms, 12 k-points) on 4 vCPUs, summing to 5.3 min.", "r²SCAN+U relaxation, 6 runs (spin-polarised): from 82 s (10 atoms, 48 k-points, 2 steps) to 6.1 min (20 atoms, 96 k-points, 2 steps) on 16 vCPUs, summing to 18 min.", "r²SCAN+U single point with band energies, 3 runs (20 atoms, spin-polarised): from 34 s (16 k-points, bands at 13 k-points) to 2.2 min (96 k-points, bands at 37 k-points) on 16 vCPUs, summing to 4.9 min.", "r²SCAN+U+SOC single point with band energies, 2 runs (20 atoms, 16 k-points): 11 min (bands at 13 k-points) and 33 min (with a search for the band edges over many further k-points) on 16 vCPUs.", "Together these used 20 vCPU-hours."]}}